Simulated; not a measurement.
{"formula": "Sc3RhC4", "space_group": "C2/m", "property": "orbital make-up of the electronic states", "method": {"name": "r²SCAN, with Löwdin's projections of the states", "program": "our DFT code", "known_error": "In our tests on 61 crystals, our DFT code and VASP agreed within 0.05 eV on a centre and 1 point on a share nine times in ten, but another choice of orbitals often changes a share by 10 to 60% of itself, and typically moves a centre by 0.1 eV, or by 0.3 for an early metal's d and 0.7 for a metal's p."}, "notes": ["Our DFT code projects the states on free atoms' orbitals, made orthogonal by Löwdin's method, and our own script averages over energy, so counts and shares are approximate.", "A shell's centre is the mean energy of the middle 80% of its filled states, over all its element's atoms, and its marks are the means around their 10% and 90% points. Its count includes its share of the bonds, so a formally empty shell has one too.", "Energies are from the Fermi level, and states are counted down to −12 eV, or −17 for Sc 3d and C 2p. A shell may have gaps between its marks, so its centre is a mean and needn't be a level. Weight in a distant band can pull a mark far out, and the centre too.", "Densities of states are of both spins, and are converged to about 5%, except beside narrow peaks and in dips. Those at the Fermi level are averaged over about 0.1 eV, so beside a steep edge they take in its tail.", "The rest of the states lies in shells that aren't named, such as most elements' outer s, or in no orbital, as between the atoms. Most metals' empty p shells aren't projected on, so their neighbours' counts and shares take in part of that weight.", "The d shell of Sc is wide enough to take in part of the neighbours' states, so its weight in the filled states and at the Fermi level can be too high."], "values": {"filled_shells": {"Sc 3d": {"electrons_per_atom": 1.8, "centre_eV": -3.09, "lower_mark_eV": -8.9, "upper_mark_eV": -0.5}, "Rh 4d": {"electrons_per_atom": 8.0, "centre_eV": -3.31, "lower_mark_eV": -6.1, "upper_mark_eV": -1.3}, "C 2p": {"electrons_per_atom": 3.3, "centre_eV": -4.58, "lower_mark_eV": -9.2, "upper_mark_eV": -1.1}}, "states_at_the_fermi_level_per_eV_per_atom": 0.19, "mean_states_per_eV_per_atom_in_ranges_from_the_fermi_level": {"−1.5 to 0 eV": 0.4, "−0.3 to 0 eV": 0.33, "0 to 0.3 eV": 0.14, "0 to 1.5 eV": 0.32}, "shares_at_the_fermi_level_percent": {"Sc 3d": 42, "C 2p": 37, "Rh 4d": 16, "the rest": 5}, "states_at_the_fermi_level_per_eV_per_atom_of_its_element": {"Sc 3d": 0.21, "Rh 4d": 0.24, "C 2p": 0.14}}, "structure": {"cell": {"a": 5.606, "b": 12.251, "c": 5.605, "beta": 105.58}, "sites": [["Sc", "4g", 0, 0.1886, 0], ["Sc", "4h", 0, 0.3103, 0.5], ["Sc", "4i", 0.2398, 0, 0.7604], ["Rh", "4i", 0.2706, 0, 0.2708], ["C", "8j", 0.0784, 0.1287, 0.4179], ["C", "8j", 0.0816, 0.3708, 0.9216]], "relaxed_in": "r²SCAN", "starting_structure": "a measured one from the Crystallography Open Database"}, "ground_state": {"method": "r²SCAN", "program": "our DFT code", "energy_above_hull_meV_per_atom": 0, "magnetic_order": "none"}, "notes_on_the_results": {"notes": ["Within 1.5 eV of the Fermi level the density of states, per eV and atom and averaged over about 0.1 eV, is highest (0.55) at −0.80 eV. Within 1.5 eV of the Fermi level it is lowest (0.13) at +0.10 eV."]}, "run_times": {"this_property": ["Our DFT code, r²SCAN single point with density of states (16 atoms, 7×7×7 k-mesh, 2,028-point k-mesh for the density of states): 36 s on 16 vCPUs (AMD EPYC)."]}}